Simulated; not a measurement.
{"formula": "Ti8Bi9", "space_group": "P4/nmm", "property": "orbital make-up of the electronic states", "method": {"name": "r²SCAN, with Löwdin's projections of the states", "program": "our DFT code", "known_error": "In our tests on 61 crystals, our DFT code and VASP agreed within 0.05 eV on a centre and 1 point on a share nine times in ten, but another choice of orbitals often changes a share by 10 to 60% of itself, and typically moves a centre by 0.1 eV, or by 0.3 for an early metal's d and 0.7 for a metal's p."}, "notes": ["Our DFT code projects the states on free atoms' orbitals, made orthogonal by Löwdin's method, and our own script averages over energy, so counts and shares are approximate.", "A shell's centre is the mean energy of the middle 80% of its filled states, over all its element's atoms, and its marks are the means around their 10% and 90% points. Its count includes its share of the bonds, so a formally empty shell has one too.", "Energies are from the Fermi level, and states are counted down to −17 eV. A shell may have gaps between its marks, so its centre is a mean and needn't be a level. Weight in a distant band can pull a mark far out, and the centre too.", "Densities of states are of both spins, and are converged to about 5%, except beside narrow peaks and in dips. Those at the Fermi level are averaged over about 0.1 eV, so beside a steep edge they take in its tail.", "The rest of the states lies in shells that aren't named, such as most elements' outer s, or in no orbital, as between the atoms. Most metals' empty p shells aren't projected on, so their neighbours' counts and shares take in part of that weight.", "These states are calculated without spin–orbit coupling, which would split Bi 6p.", "The remaining notes are on the crystal's structure and ground state.", "r²SCAN can give a metal moments that are too large, or that the real one lacks, and can choose the wrong order."], "caution": "The crystal's structure or ground state is in some doubt; see the notes after the results.", "structure": {"origin_choice": 2, "cell": {"a": 10.294, "c": 7.429}, "sites": [["Ti", "2c", 0.25, 0.25, 0.0799], ["Ti", "2c", 0.25, 0.25, 0.5798], ["Ti", "4d", 0, 0, 0], ["Ti", "8i", 0.25, 0.6102, 0.1541], ["Bi", "2b", 0.75, 0.25, 0.5], ["Bi", "8i", 0.25, 0.0118, 0.8127], ["Bi", "8j", 0.0853, 0.0853, 0.3472]], "relaxed_in": "r²SCAN", "starting_structure": "a calculated one from the Materials Project"}, "values": {"filled_shells": {"Ti 3d": {"electrons_per_atom": 2.9, "centre_eV": -1.53, "lower_mark_eV": -4.3, "upper_mark_eV": -0.4}, "Bi 6s": {"electrons_per_atom": 1.8, "centre_eV": -11.21, "lower_mark_eV": -12.4, "upper_mark_eV": -7.4}, "Bi 6p": {"electrons_per_atom": 3.5, "centre_eV": -2.99, "lower_mark_eV": -5.4, "upper_mark_eV": -1.0}}, "states_at_the_fermi_level_per_eV_per_atom": 0.54, "mean_states_per_eV_per_atom_in_ranges_from_the_fermi_level": {"−1.5 to 0 eV": 0.76, "−0.3 to 0 eV": 0.38, "0 to 0.3 eV": 0.73, "0 to 1.5 eV": 1.12}, "shares_at_the_fermi_level_percent": {"Ti 3d": 78, "Bi 6p": 16, "Bi 6s": 1, "the rest": 5}, "states_at_the_fermi_level_per_eV_per_atom_of_its_element": {"Ti 3d": 0.9, "Bi 6s": 0.013, "Bi 6p": 0.17}}, "ground_state": {"method": "r²SCAN", "program": "our DFT code", "energy_above_hull_meV_per_atom": 0, "magnetic_order": "antiferromagnetic", "kind_of_order_is_decided_in_this_method": false}, "notes_on_the_results": {"notes": ["Within 1.5 eV of the Fermi level the density of states, per eV and atom and averaged over about 0.1 eV, is highest (1.54) at +1.40 eV. Within 1.5 eV of the Fermi level it is lowest (0.35) at −0.20 eV.", "The remaining notes are on the crystal's structure and ground state.", "The magnetic order is undecided, since the lowest states are too close to rank with confidence."]}, "run_times": {"this_property": ["Our DFT code, r²SCAN single point with density of states (68 atoms, 48 k-points, 245-point k-mesh for the density of states, spin-polarised): 60 min on 16 vCPUs (AMD EPYC)."]}}